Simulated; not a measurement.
{"formula": "Yb(HF)(BF4)2F", "space_group": "P2_1/m", "property": "orbital make-up of the electronic states", "method": {"name": "r²SCAN, with Löwdin's projections of the states", "program": "our DFT code", "known_error": "In our tests on 61 crystals, our DFT code and VASP agreed within 0.05 eV on a centre and 1 point on a share nine times in ten, but another choice of orbitals often changes a share by 10 to 60% of itself, and typically moves a centre by 0.1 eV, or by 0.3 for an early metal's d and 0.7 for a metal's p."}, "notes": ["Our DFT code projects the states on free atoms' orbitals, made orthogonal by Löwdin's method, and our own script averages over energy, so counts and shares are approximate.", "A shell's centre is the mean energy of the middle 80% of its filled states, over all its element's atoms, and its marks are the means around their 10% and 90% points. Its count includes its share of the bonds, so a formally empty shell has one too.", "What a shell has below the lowest energy that is counted, as in the 2s bands of N, O and F, is left out, so its count can be short.", "Energies are from the valence-band top, and states are counted down to −12 eV. A shell may have gaps between its marks, so its centre is a mean and needn't be a level. Weight in a distant band can pull a mark far out, and the centre too.", "The shares of the highest filled and the lowest empty state are means over any states that are degenerate with them. Those within 0.3 eV can differ, since a flatter band nearby can outweigh that state.", "The rest of the states lies in shells that aren't named, such as most elements' outer s, or in no orbital, as between the atoms. Most metals' empty p shells aren't projected on, so their neighbours' counts and shares take in part of that weight.", "The d shell of Yb is wide enough to take in part of the neighbours' states, so its weight in the filled states can be too high.", "These states are calculated without spin–orbit coupling, which would split Yb 4f.", "The remaining notes are on the crystal's structure and ground state.", "r²SCAN binds trivalent Yb too weakly, by about 0.6 eV for each Yb atom beyond its usual error, and divalent YbCl₂ by 0.4, in our tests against measurement. It also puts Yb's filled 4f levels too high, which narrows the gap of a compound of divalent Yb or closes it.", "Beside the open 4f shell of trivalent Ce, Eu or Yb, the gap in r²SCAN usually opens at the 4f levels, and was 4 to 8 times too narrow in our tests on five oxides.", "With spin–orbit coupling a gap in r²SCAN is usually too narrow, so it needn't be nearer the real one than the gap without.", "r²SCAN can choose the wrong magnetic order, or give one to a crystal that really has none."], "caution": "The crystal's structure or ground state is in some doubt; see the notes after the results.", "values": {"filled_shells": {"Yb 5d": {"electrons_per_atom": 0.9, "centre_eV": -3.79, "lower_mark_eV": -6.5, "upper_mark_eV": -1.8}, "Yb 4f": {"electrons_per_atom": 13.0, "centre_eV": -1.12, "lower_mark_eV": -2.3, "upper_mark_eV": -0.1}, "B 2p": {"electrons_per_atom": 0.8, "centre_eV": -5.46, "lower_mark_eV": -6.3, "upper_mark_eV": -3.8}, "H 1s": {"electrons_per_atom": 0.3, "centre_eV": -6.54, "lower_mark_eV": -7.6, "upper_mark_eV": -5.1}, "F 2p": {"electrons_per_atom": 5.5, "centre_eV": -2.95, "lower_mark_eV": -6.2, "upper_mark_eV": -1.1}}, "shares_within_0.3_eV_of_the_valence_band_top_percent": {"Yb 4f": 95, "F 2p": 4}, "shares_within_0.3_eV_of_the_conduction_band_bottom_percent": {"Yb 4f": 97, "F 2p": 3}, "shares_of_the_highest_filled_state_percent": {"Yb 4f": 91, "F 2p": 8, "the rest": 1}, "shares_of_the_lowest_empty_state_percent": {"Yb 4f": 99, "F 2p": 1}, "other_spins_edge_below_the_valence_band_top_eV": 0.73, "other_spins_edge_above_the_conduction_band_bottom_eV": 7.3, "top_and_bottom_have_opposite_spins": false}, "structure": {"cell": {"a": 6.902, "b": 5.579, "c": 8.572, "beta": 113.14}, "sites": [["Yb", "2e", 0.2263, 0.25, 0.1532], ["B", "2e", 0.4223, 0.25, 0.81], ["B", "2e", 0.742, 0.25, 0.5513], ["H", "2e", 0.9379, 0.25, 0.3493], ["F", "2a", 0, 0, 0], ["F", "2e", 0.2721, 0.25, 0.8829], ["F", "2e", 0.3331, 0.25, 0.6385], ["F", "2e", 0.5656, 0.25, 0.3993], ["F", "2e", 0.9238, 0.25, 0.5186], ["F", "2e", 0.9358, 0.25, 0.2364], ["F", "4f", 0.2579, 0.5461, 0.352], ["F", "4f", 0.4457, 0.5448, 0.1299]], "relaxed_in": "r²SCAN", "starting_structure": "a guess, made by putting other elements into another crystal's structure, and relaxing or resizing it with learned potentials"}, "ground_state": {"method": "r²SCAN", "program": "our DFT code", "energy_above_hull_meV_per_atom": 0, "magnetic_order": "ferromagnetic", "kind_of_order_is_decided_in_this_method": false}, "notes_on_the_results": {"notes": ["The remaining notes are on the crystal's structure and ground state.", "The magnetic order is undecided, since the lowest states are too close to rank with confidence.", "The gap depends on the order: in r²SCAN and on the same k-points, another state, with opposed spins and no net moment, has a gap that is 0.12 eV wider."]}, "run_times": {"this_property": ["Our DFT code, r²SCAN single point with density of states (28 atoms, 80 k-points, 630-point k-mesh for the density of states, spin-polarised): 2.3 min on 16 vCPUs (Intel Xeon)."]}}